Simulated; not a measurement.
{"material": "amorphous Mo₇₂Ti₁₆Ta₁₂", "nominal_atomic_percent": {"Mo": 72.0, "Ta": 12.0, "Ti": 16.0}, "how_its_cells_were_made": "The learned potential PET-MAD-S 1.6 cooled 6 melts of about 100 atoms (starting temperature 2100 to 2600 K) at 17 to 190 K/ps, with its pressure corrected to DFT's, to 45% of their starting temperature, and then to 300 K in a few ps. VASP, in r²SCAN at one k-point, without spin, then relaxed each glass's atoms and volume at 0 K. So fast a quench leaves more disorder than a real glass has, and the composition may really crystallise or unmix.", "cell": "Number 3 of 5. One cell's values scatter about the glass's.", "atoms_in_the_cell": {"Mo": 72, "Ta": 12, "Ti": 16}, "structure": {"method": "A learned potential's quench, relaxed in r²SCAN by VASP.", "cubic_cell_side_angstrom": 11.824, "positions_angstrom": {"Mo": [[9.97, 4.31, 10.77], [6.91, 4.48, 11.4], [4.88, 2.19, 5.88], [2.9, 2.46, 0.78], [6.5, 0.29, 3.03], [11.24, 5.66, 1.32], [5.19, 8.33, 4.82], [2.55, 0.77, 5.98], [9.57, 8.02, 4.7], [5.96, 8.37, 9.53], [4.69, 0.32, 7.77], [10.65, 3.07, 2.99], [8.13, 4.19, 8.55], [7.85, 8.23, 7.32], [7.65, 2.68, 3.46], [10.23, 9.22, 7.04], [8.68, 1.08, 1.46], [2.66, 3.45, 5.55], [1.91, 11.54, 8.67], [10.63, 10.29, 0.11], [4.99, 3.94, 7.92], [1.23, 4.16, 7.7], [10.28, 7.94, 2.09], [7.78, 2.06, 10.76], [7.71, 6.66, 10.14], [4.39, 6.69, 2.93], [2.94, 5.79, 7.9], [4.55, 4.39, 1.05], [2.5, 5.73, 0.46], [5.01, 5.58, 9.98], [6.5, 11.53, 0.56], [9.76, 6.66, 8.61], [9.78, 0.17, 6.52], [0.68, 8.67, 4.85], [8.86, 3.62, 1.18], [5.19, 2.68, 10.28], [1.16, 0.5, 0.38], [0.23, 1.67, 7.42], [4.7, 11.26, 4.64], [1.95, 4.53, 2.95], [9.39, 2.79, 5.97], [9.78, 1.83, 8.91], [6.61, 5.97, 7.63], [7.03, 6.74, 5.19], [8.41, 6.16, 0.91], [3.91, 9.87, 8.93], [1.75, 2.0, 3.11], [4.74, 9.79, 11.51], [1.7, 11.35, 3.96], [3.18, 9.89, 6.22], [10.66, 4.14, 8.1], [9.23, 0.65, 3.97], [10.73, 10.36, 4.32], [1.89, 10.09, 10.98], [4.59, 7.54, 7.31], [1.82, 8.38, 7.77], [8.84, 10.26, 2.26], [6.52, 4.91, 2.64], [11.78, 8.59, 9.44], [5.86, 10.03, 6.97], [8.76, 11.49, 10.79], [2.83, 4.09, 10.28], [11.29, 0.55, 2.26], [7.02, 0.78, 5.62], [11.79, 3.84, 5.25], [8.04, 11.12, 8.01], [10.56, 1.6, 11.58], [0.69, 7.85, 0.1], [10.13, 7.36, 11.16], [11.71, 1.22, 4.98], [3.17, 8.52, 1.07], [1.52, 7.16, 2.61]], "Ta": [[3.53, 0.56, 10.65], [5.58, 7.01, 0.43], [0.73, 9.86, 1.99], [0.54, 5.71, 10.02], [4.47, 2.63, 3.38], [11.48, 6.12, 4.12], [4.66, 5.22, 5.24], [7.7, 10.0, 4.86], [0.02, 6.64, 6.97], [7.45, 7.72, 2.81], [7.7, 8.98, 0.19], [7.1, 1.84, 8.04]], "Ti": [[3.1, 9.21, 3.59], [8.98, 9.19, 9.58], [2.45, 6.78, 5.25], [3.02, 2.27, 8.3], [3.62, 11.57, 1.75], [3.1, 7.56, 10.26], [0.5, 10.72, 6.65], [6.24, 11.27, 9.81], [0.44, 3.51, 0.62], [8.98, 5.18, 3.57], [9.26, 5.63, 6.23], [5.61, 9.56, 2.38], [5.91, 2.2, 1.02], [0.69, 2.31, 9.96], [11.0, 11.29, 9.23], [6.97, 3.88, 5.64]]}}, "density": {"method": "The volume that VASP's r²SCAN gave after the learned potential's quench.", "known_error": "Against 31 measured amorphous metals it was 3% high on average, and its root-mean-square error in a change was 9%.", "g_per_cm3": 9.89}, "resistivity": {"method": "Calculated by the Kubo–Greenwood formula, in r²SCAN without spin, by our plane-wave PAW DFT code, at 500 eV on a shifted 3×3×3 mesh. The formula's delta function is broadened to a half-width of 0.1 eV at 1/e of its height. The conductivity is averaged over the axes. The structure is VASP's relaxed one, with no thermal motion, so the temperature enters only by the Fermi function. Spin–orbit coupling, localisation beyond the cell, and a real sample's impurities, voids and surfaces are left out.", "known_error": "It narrowly missed our bar on 93 measured amorphous metals with under 40% of Mn, Fe and Co. It was about 10% low on average, and the root-mean-square error of the logarithm was 26% (32% among films), against 53% for one constant. By a split made afterwards, the 71 that are based on transition metals give 21% against 28%, with 83% of clearly different pairs in the right order, where our bar is 85%. All ten that measure over 300 µΩ cm came out at 0.4 to 0.7 of that. Only one of the 93 held nitrogen, and none was a boride or phosphide of an early transition metal.", "at_300_k_microohm_cm": 119.0, "at_other_broadenings_microohm_cm": {"0.05 eV": 117.0, "0.2 eV": 116.0, "0.4 eV": 113.0}, "notes_on_the_results": {"cautions": ["Among the checked alloys that were calculated at 100 to 200 µΩ cm, one constant did as well as this method (22%), so a small difference from another such alloy may not be real."]}}, "density_of_states": {"method": "Our sums over the same levels, in r²SCAN without spin, by our plane-wave PAW DFT code, each broadened by exp(−x²/s²) with s = 0.15 eV, and counting both spins.", "known_error": "It wasn't checked against measurements. A measured Sommerfeld coefficient is larger than the bare one, by the electrons' coupling to vibrations and spins.", "at_the_fermi_level_per_ev_and_atom": 0.86}, "run_times": ["r²SCAN ground state and Kubo–Greenwood sums in our DFT code (100 atoms): 369 s on 16 vCPUs (AMD EPYC)."]}